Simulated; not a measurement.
{"formula": "LiScGeO4", "space_group": "Pnma", "property": "phonon spectrum", "method": {"name": "harmonic phonons by finite displacements in r²SCAN", "program": "The DFT code for the forces and phonopy 4.13 for the interpolation, with our own scripts for the force constants and sums", "known_error": "In our tests of r²SCAN on insulators without moments, the highest optical frequency at Γ, without any longitudinal shift, was typically 1.3% from the measured one (91 crystals) and the entropy at 298 K 1.2% (62), with nine in ten within about 6 and 4%, but one soft polar mode was 30% too low."}, "notes": ["The force constants are from frozen waves at 8 distinct wavevectors, on a superlattice that is at least 9 Å across.", "The LO–TO splitting is from Born charges and ε∞ found by perturbation theory with r²SCAN.", "The optical frequencies at Γ are without the shift of the longitudinal modes.", "On a superlattice under 10 Å across the displacements may be off by 5% or more, since it has few of the long waves on which they rest.", "The sums over the modes are given whether or not the crystal survives to each temperature, and leave out anharmonicity and thermal expansion.", "An instability between the calculated wavevectors could be missed, as could a weak one to a uniform strain.", "The Debye temperature is that of a Debye spectrum with the same mean frequency, and can lie far from the usual one, which rests on the sound waves.", "The dispersion's lines are in the reciprocal axes of the conventional cell, and run from Γ up to the wave that doubles the primitive cell. A point with * is interpolated, which is least sure for the lowest branches, and can make a real mode imaginary. At ζ = 0 the longitudinal modes have their shift for that direction. On a superlattice under 10 Å across, a low mode with * can be off by half or more, as one was in our test of HfVGe.", "Wavevectors q are in the reciprocal axes of the conventional cell.", "The remaining notes are on the crystal's structure and ground state.", "The gap in r²SCAN is typically 20 to 30% too narrow, by our tests."], "structure": {"cell": {"a": 10.653, "b": 5.992, "c": 4.963}, "sites": [["Li", "4a", 0, 0, 0], ["Sc", "4c", 0.2285, 0.25, 0.4966], ["Ge", "4c", 0.4105, 0.25, 0.052], ["O", "4c", 0.0585, 0.25, 0.2982], ["O", "4c", 0.4037, 0.25, 0.7047], ["O", "8d", 0.1723, 0.5296, 0.7155]], "relaxed_in": "r²SCAN", "starting_structure": "a calculated one from the Materials Project"}, "values": {"has_imaginary_modes": false, "highest_frequency_cm-1": 868, "optical_frequencies_at_gamma_cm-1": [64, 81, 94, 104, 125, 133, 135, 137, 154, 154, 164, 164, 173, 176, 200, 204, 204, 226, 230, 231, 233, 238, 247, 250, 258, 258, 261, 263, 267, 285, 287, 292, 298, 305, 312, 320, 327, 328, 337, 343, 352, 356, 359, 363, 383, 384, 394, 408, 416, 418, 426, 430, 431, 435, 437, 445, 452, 454, 475, 488, 498, 506, 515, 549, 580, 653, 654, 655, 656, 711, 717, 748, 756, 774, 777, 781, 782, 784, 790, 820, 853], "highest_longitudinal_frequency_at_gamma_cm-1": 868, "frequencies_at_zone_boundary_cm-1": {"q = (1/2, 0, 0)": [53, 53, 57, 57, 82, 82, 106, 106, 132, 132, 152, 152, 152, 152, 174, 174, 199, 199, 204, 204, 224, 224, 231, 231, 238, 238, 252, 252, 259, 259, 275, 275, 277, 277, 303, 303, 309, 309, 327, 327, 328, 328, 356, 356, 371, 371, 378, 378, 389, 389, 421, 421, 424, 424, 438, 438, 438, 438, 451, 451, 481, 481, 498, 498, 508, 508, 584, 584, 653, 653, 656, 656, 714, 714, 762, 762, 775, 775, 783, 783, 808, 808, 859, 859], "q = (1/2, 0, 1/2)": [69, 69, 97, 97, 113, 113, 113, 113, 133, 133, 157, 157, 173, 173, 187, 187, 190, 190, 200, 200, 212, 212, 228, 228, 228, 228, 231, 231, 268, 268, 274, 274, 288, 288, 305, 305, 315, 315, 321, 321, 326, 326, 332, 332, 345, 345, 349, 349, 384, 384, 392, 392, 429, 429, 437, 437, 442, 442, 450, 450, 480, 480, 494, 494, 529, 529, 590, 590, 654, 654, 656, 656, 726, 726, 738, 738, 777, 777, 779, 779, 827, 827, 836, 836], "q = (0, 0, 1/2)": [69, 69, 96, 96, 115, 115, 116, 116, 139, 139, 156, 156, 169, 169, 179, 179, 190, 190, 197, 197, 203, 203, 226, 226, 236, 236, 245, 245, 269, 269, 272, 272, 289, 289, 297, 297, 314, 314, 326, 326, 326, 326, 336, 336, 342, 342, 355, 355, 375, 375, 398, 398, 430, 430, 439, 439, 440, 440, 451, 451, 468, 468, 501, 501, 531, 531, 588, 588, 654, 654, 656, 656, 720, 720, 746, 746, 771, 771, 785, 785, 824, 824, 836, 836], "q = (1/2, 1/2, 0)": [93, 93, 93, 93, 113, 113, 113, 113, 140, 140, 140, 140, 164, 164, 164, 164, 203, 203, 203, 203, 231, 231, 231, 231, 258, 258, 258, 258, 274, 274, 274, 274, 304, 304, 304, 304, 320, 320, 320, 320, 336, 336, 336, 336, 357, 357, 357, 357, 383, 383, 383, 383, 425, 425, 425, 425, 456, 456, 456, 456, 486, 486, 486, 486, 536, 536, 536, 536, 688, 688, 688, 688, 740, 740, 740, 740, 778, 778, 778, 778, 819, 819, 819, 819], "q = (0, 1/2, 0)": [96, 96, 99, 99, 104, 104, 113, 113, 128, 128, 144, 144, 155, 155, 177, 177, 203, 203, 211, 211, 226, 226, 240, 240, 249, 249, 261, 261, 272, 272, 275, 275, 290, 290, 312, 312, 318, 318, 319, 319, 337, 337, 338, 338, 355, 355, 370, 370, 377, 377, 388, 388, 419, 419, 427, 427, 444, 444, 465, 465, 476, 476, 500, 500, 533, 533, 536, 536, 686, 686, 690, 690, 731, 731, 761, 761, 778, 778, 781, 781, 792, 792, 830, 830], "q = (0, 1/2, 1/2)": [118, 118, 128, 128, 130, 130, 139, 139, 148, 148, 152, 152, 169, 169, 172, 172, 182, 182, 204, 204, 207, 207, 209, 209, 229, 229, 259, 259, 271, 271, 273, 273, 284, 284, 293, 293, 297, 297, 307, 307, 326, 326, 338, 338, 350, 350, 356, 356, 380, 380, 385, 385, 431, 431, 442, 442, 445, 445, 456, 456, 492, 492, 499, 499, 528, 528, 544, 544, 688, 688, 689, 689, 709, 709, 733, 733, 772, 772, 784, 784, 821, 821, 828, 828], "q = (1/2, 1/2, 1/2)": [123, 123, 123, 123, 132, 132, 132, 132, 146, 146, 146, 146, 176, 176, 176, 176, 182, 182, 182, 182, 217, 217, 217, 217, 249, 249, 249, 249, 270, 270, 270, 270, 292, 292, 292, 292, 306, 306, 306, 306, 320, 320, 320, 320, 358, 358, 358, 358, 379, 379, 379, 379, 434, 434, 434, 434, 455, 455, 455, 455, 493, 493, 493, 493, 539, 539, 539, 539, 688, 688, 688, 688, 720, 720, 720, 720, 778, 778, 778, 778, 825, 825, 825, 825]}, "dispersion_cm-1": {"(ζ, 0, 0)": {"ζ = 0": [0, 0, 0, 64, 81, 94, 104, 125, 133, 136, 137, 153, 154, 164, 164, 176, 200, 204, 205, 210, 226, 230, 231, 233, 238, 247, 250, 258, 258, 261, 263, 267, 285, 287, 292, 298, 305, 313, 320, 327, 328, 337, 343, 356, 359, 363, 383, 384, 394, 408, 414, 416, 425, 430, 431, 435, 437, 445, 452, 454, 475, 483, 488, 503, 506, 515, 580, 587, 653, 653, 655, 656, 711, 717, 756, 773, 774, 777, 782, 784, 790, 820, 853, 863], "ζ = 1/4*": [30, 30, 53, 62, 80, 85, 95, 128, 134, 142, 143, 143, 155, 158, 161, 188, 194, 204, 205, 206, 227, 228, 232, 233, 234, 243, 244, 258, 259, 261, 266, 270, 282, 284, 296, 304, 306, 311, 321, 327, 328, 337, 348, 361, 362, 362, 382, 382, 384, 408, 414, 419, 424, 427, 434, 436, 438, 442, 452, 453, 477, 485, 489, 504, 504, 513, 581, 586, 653, 653, 655, 656, 712, 716, 757, 768, 774, 776, 782, 784, 797, 817, 855, 862], "ζ = 1/2": [53, 53, 57, 57, 82, 82, 106, 106, 132, 132, 152, 152, 152, 152, 174, 174, 199, 199, 204, 204, 224, 224, 231, 231, 238, 238, 252, 252, 259, 259, 275, 275, 277, 277, 303, 303, 309, 309, 327, 327, 328, 328, 356, 356, 371, 371, 378, 378, 389, 389, 421, 421, 424, 424, 438, 438, 438, 438, 451, 451, 481, 481, 498, 498, 508, 508, 584, 584, 653, 653, 656, 656, 714, 714, 762, 762, 775, 775, 783, 783, 808, 808, 859, 859]}, "(0, ζ, 0)": {"ζ = 0": [0, 0, 0, 64, 83, 94, 104, 125, 133, 135, 137, 153, 154, 164, 164, 173, 176, 200, 205, 211, 226, 230, 233, 234, 238, 250, 258, 258, 261, 263, 267, 285, 287, 290, 292, 298, 305, 312, 320, 327, 337, 338, 350, 352, 356, 363, 376, 383, 384, 394, 408, 416, 418, 426, 431, 435, 437, 445, 452, 454, 475, 488, 498, 506, 515, 519, 549, 580, 653, 655, 656, 711, 717, 748, 756, 774, 777, 781, 782, 784, 790, 792, 820, 853], "ζ = 1/4*": [48, 54, 91, 92, 99, 102, 118, 119, 122, 133, 137, 143, 144, 157, 174, 186, 191, 199, 209, 211, 223, 231, 237, 240, 243, 252, 255, 256, 257, 271, 274, 284, 285, 290, 295, 302, 310, 313, 318, 334, 334, 335, 347, 350, 355, 358, 368, 374, 389, 397, 400, 405, 406, 412, 424, 438, 447, 447, 452, 460, 483, 489, 490, 509, 512, 523, 544, 561, 666, 667, 678, 706, 717, 750, 752, 771, 775, 781, 782, 782, 791, 793, 822, 844], "ζ = 1/2": [96, 96, 99, 99, 104, 104, 113, 113, 128, 128, 144, 144, 155, 155, 177, 177, 203, 203, 211, 211, 226, 226, 240, 240, 249, 249, 261, 261, 272, 272, 275, 275, 290, 290, 312, 312, 318, 318, 319, 319, 337, 337, 338, 338, 355, 355, 370, 370, 377, 377, 388, 388, 419, 419, 427, 427, 444, 444, 465, 465, 476, 476, 500, 500, 533, 533, 536, 536, 686, 686, 690, 690, 731, 731, 761, 761, 778, 778, 781, 781, 792, 792, 830, 830]}, "(0, 0, ζ)": {"ζ = 0": [0, 0, 0, 64, 81, 94, 104, 125, 133, 135, 137, 153, 154, 164, 164, 173, 176, 200, 204, 205, 226, 230, 231, 233, 238, 247, 250, 258, 258, 261, 263, 267, 285, 287, 292, 305, 312, 318, 320, 327, 328, 343, 352, 356, 359, 363, 383, 384, 390, 394, 408, 418, 422, 426, 430, 431, 437, 444, 445, 452, 454, 488, 490, 498, 515, 549, 580, 599, 653, 653, 655, 656, 711, 717, 748, 757, 777, 781, 782, 784, 790, 820, 832, 868], "ζ = 1/4*": [55, 64, 68, 73, 109, 110, 114, 123, 124, 143, 147, 147, 158, 166, 168, 175, 181, 186, 201, 202, 222, 225, 229, 231, 235, 244, 251, 254, 260, 263, 270, 276, 280, 282, 287, 306, 314, 315, 318, 324, 330, 332, 336, 344, 353, 364, 366, 377, 381, 381, 404, 410, 417, 431, 431, 438, 439, 444, 447, 452, 464, 480, 483, 514, 514, 543, 582, 596, 653, 654, 655, 656, 714, 720, 743, 754, 774, 777, 781, 787, 809, 824, 826, 857], "ζ = 1/2": [69, 69, 96, 96, 115, 115, 116, 116, 139, 139, 156, 156, 169, 169, 179, 179, 190, 190, 197, 197, 203, 203, 226, 226, 236, 236, 245, 245, 269, 269, 272, 272, 289, 289, 297, 297, 314, 314, 326, 326, 326, 326, 336, 336, 342, 342, 355, 355, 375, 375, 398, 398, 430, 430, 439, 439, 440, 440, 451, 451, 468, 468, 501, 501, 531, 531, 588, 588, 654, 654, 656, 656, 720, 720, 746, 746, 771, 771, 785, 785, 824, 824, 836, 836]}}, "density_of_states": {"bin_width_cm-1": 50, "percent_of_modes": [0, 3, 10, 9, 9, 11, 11, 8, 7, 7, 4, 2, 0, 5, 4, 6, 4, 0]}, "mean_frequency_cm-1": 384, "mean_frequency_by_element_cm-1": {"Li": 294, "Sc": 284, "Ge": 296, "O": 454}, "debye_temperature_of_the_mean_frequency_K": 737, "widest_gap_cm-1": 54, "branch_groups": [{"branches": 68, "range_cm-1": [0, 599], "kinetic_energy_percent": {"O": 50, "Li": 18, "Sc": 17, "Ge": 15}}, {"branches": 16, "range_cm-1": [653, 868], "kinetic_energy_percent": {"O": 87, "Ge": 12}}], "zero_point_energy_meV_per_atom": 71.4, "vibrational_free_energy_meV_per_atom": {"50 K": 71, "100 K": 70, "200 K": 62, "298 K": 48, "600 K": -33, "1000 K": -194}, "vibrational_entropy_J_per_K_mol_atoms": {"50 K": 0.8, "100 K": 3.8, "200 K": 11.1, "298 K": 17.7, "600 K": 32.4, "1000 K": 44.5}, "isochoric_heat_capacity_J_per_K_mol_atoms": {"50 K": 2.1, "100 K": 7.0, "200 K": 14.5, "298 K": 18.5, "600 K": 22.9, "1000 K": 24.1}, "isochoric_specific_heat_at_298_K_J_per_g_K": 0.687, "mean_on_site_force_constant_N_per_m": {"Li": 41, "Sc": 254, "Ge": 594, "O": 241}, "rms_displacement_along_one_axis_at_298_K_Å": {"Li": 0.171, "Sc": 0.068, "Ge": 0.067, "O": 0.087}, "rms_displacement_along_one_axis_at_0_K_Å": {"Li": 0.103, "Sc": 0.041, "Ge": 0.036, "O": 0.057}, "rms_displacement_by_axis_at_298_K_Å": {"Li": {"a": 0.218, "b": 0.158, "c": 0.123}, "Sc": {"a": 0.066, "b": 0.068, "c": 0.069}, "Ge": {"a": 0.066, "b": 0.072, "c": 0.062}, "O": {"a": 0.089, "b": 0.091, "c": 0.081}}}, "ground_state": {"method": "r²SCAN", "program": "dft", "energy_above_hull_meV_per_atom": 5, "magnetic_order": "none"}, "notes_on_the_results": {"notes": ["The zone's boundary is listed only where a wave doubles the cell. The softest mode there has 32% of its kinetic energy on Ge, 31% on O, 22% on Li and 16% on Sc, and moves the atoms mostly along b. Li moves furthest."]}, "run_times": {"this_property": ["r²SCAN single point, 31 runs (28 atoms, 32 k-points): 19 to 33 s each on 4 vCPUs (AMD EPYC), summing to 14 min.", "r²SCAN single point, 84 runs (56 atoms, 16 k-points): 11 to 21 s each on 16 vCPUs (AMD EPYC), summing to 23 min.", "r²SCAN DFPT permittivity and Born charges with their ground state (28 atoms, 36 k-points, further k-points of its own for the field's response): 22 s on 16 vCPUs (AMD EPYC).", "phonopy, phonon spectrum and thermal properties from given force constants (28 atoms): 6 s on 4 vCPUs (AMD EPYC).", "phonopy, phonon density of states from given force constants (28 atoms): 2 s on 4 vCPUs (AMD EPYC).", "phonopy, phonon dispersion from given force constants (28 atoms): 2 s on 4 vCPUs (AMD EPYC).", "Together these used 7.1 vCPU-hours."]}}